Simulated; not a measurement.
{"formula": "CaIn4Ga2", "space_group": "Cmmm", "property": "orbital make-up of the electronic states", "method": {"name": "r²SCAN, with Löwdin's projections of the states", "program": "our DFT code", "known_error": "In our tests on 61 crystals, our DFT code and VASP agreed within 0.05 eV on a centre and 1 point on a share nine times in ten, but another choice of orbitals often changes a share by 10 to 60% of itself, and typically moves a centre by 0.1 eV, or by 0.3 for an early metal's d and 0.7 for a metal's p."}, "notes": ["Our DFT code projects the states on free atoms' orbitals, made orthogonal by Löwdin's method, and our own script averages over energy, so counts and shares are approximate.", "A shell's centre is the mean energy of the middle 80% of its filled states, over all its element's atoms, and its marks are the means around their 10% and 90% points. Its count includes its share of the bonds, so a formally empty shell has one too.", "Energies are from the Fermi level, and states are counted down to −17 eV. A shell may have gaps between its marks, so its centre is a mean and needn't be a level. Weight in a distant band can pull a mark far out, and the centre too.", "Densities of states are of both spins, and are converged to about 5%, except beside narrow peaks and in dips. Those at the Fermi level are averaged over about 0.1 eV, so beside a steep edge they take in its tail.", "The rest of the states lies in shells that aren't named, such as most elements' outer s, or in no orbital, as between the atoms. Most metals' empty p shells aren't projected on, so their neighbours' counts and shares take in part of that weight.", "The empty d shell of Ca is projected on for the shares, and not for the counts.", "The d shell of Ca is wide enough to take in part of the neighbours' states, so its weight at the Fermi level can be too high.", "These states are calculated without spin–orbit coupling, which would split In 5p."], "values": {"filled_shells": {"In 5s": {"electrons_per_atom": 1.2, "centre_eV": -5.06, "lower_mark_eV": -9.2, "upper_mark_eV": -0.9}, "In 5p": {"electrons_per_atom": 1.9, "centre_eV": -3.76, "lower_mark_eV": -8.4, "upper_mark_eV": -0.7}, "Ga 4s": {"electrons_per_atom": 1.2, "centre_eV": -6.48, "lower_mark_eV": -9.3, "upper_mark_eV": -1.8}, "Ga 4p": {"electrons_per_atom": 2.4, "centre_eV": -3.15, "lower_mark_eV": -7.2, "upper_mark_eV": -0.6}}, "states_at_the_fermi_level_per_eV_per_atom": 0.44, "mean_states_per_eV_per_atom_in_ranges_from_the_fermi_level": {"−1.5 to 0 eV": 0.39, "−0.3 to 0 eV": 0.45, "0 to 0.3 eV": 0.45, "0 to 1.5 eV": 0.49}, "shares_at_the_fermi_level_percent": {"In 5p": 35, "Ga 4p": 24, "In 5s": 22, "Ca 3d": 11, "Ga 4s": 4, "the rest": 5}, "states_at_the_fermi_level_per_eV_per_atom_of_its_element": {"Ca 3d": 0.33, "In 5s": 0.17, "In 5p": 0.27, "Ga 4s": 0.06, "Ga 4p": 0.36}}, "structure": {"cell": {"a": 4.707, "b": 16.598, "c": 4.423}, "sites": [["Ca", "2a", 0, 0, 0], ["In", "4i", 0, 0.3176, 0], ["In", "4j", 0, 0.1725, 0.5], ["Ga", "4j", 0, 0.4265, 0.5]], "relaxed_in": "r²SCAN", "starting_structure": "a calculated one from the Alexandria database"}, "ground_state": {"method": "r²SCAN", "program": "our DFT code", "energy_above_hull_meV_per_atom": 99, "magnetic_order": "none"}, "notes_on_the_results": {"notes": ["Within 1.5 eV of the Fermi level the density of states, per eV and atom and averaged over about 0.1 eV, is highest (0.54) at +0.55 eV. Within 1.5 eV of the Fermi level it is lowest (0.33) at −1.05 eV."]}, "run_times": {"this_property": ["Our DFT code, r²SCAN single point with density of states, 2 runs (7 atoms, 8×8×8 k-mesh, 15×15×15 k-mesh for the density of states): 39 to 46 s each on 16 vCPUs (Intel Xeon).", "Of these, the runs added for the analysis of the shells (methods run: r²SCAN) used 12 vCPU-minutes.", "Of these, the runs added for the analysis of the Fermi level (methods run: r²SCAN) used 10 vCPU-minutes.", "A calculation may also rest on runs that weren't added for it."]}}